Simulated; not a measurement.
{"formula": "Fe6NiPt", "space_group": "Cmmm", "property": "Bader charges", "method": {"name": "r²SCAN, with Bader's analysis of the density", "program": "our DFT code", "known_error": "In our tests on over 100 crystals, our DFT code's and VASP's mean charges of an element differed by 0.01 e in the median, and by about 0.3 e at most, in perchlorates, where our DFT code's match a calculation with all the electrons."}, "notes": ["Sites are numbered by element in the order of the structure's list, and are given only where an element's atoms differ by 0.05 e or more.", "A Bader charge is not an oxidation state: in a salt it's usually smaller, and in an alloy it also counts how the atoms share the space.", "Our own script averages the atoms' charges, and gives any maximum of the density on a bond between two like atoms of a non-metal or metalloid to those atoms.", "Electrons between the atoms, as in an electride, count as an atom's unless the density has a maximum there.", "The values leave out spin–orbit coupling.", "The remaining notes are on the crystal's structure and ground state.", "r²SCAN puts the magnetic metals Cr, Fe and Co too low in energy beside many of their compounds, so one that has been made can seem unstable, most of all where that element is among its competing phases.", "r²SCAN can give a metal moments that are too large, or that the real one lacks, and can choose the wrong order."], "structure": {"cell": {"a": 5.998, "b": 8.136, "c": 4.044}, "sites": [["Fe", "4e", 0.25, 0.25, 0], ["Fe", "4h", 0.2369, 0, 0.5], ["Fe", "4j", 0, 0.2495, 0.5], ["Ni", "2a", 0, 0, 0], ["Pt", "2b", 0.5, 0, 0]], "relaxed_in": "r²SCAN", "starting_structure": "a calculated one from the Alexandria database"}, "values": {"mean_charges_e": {"Fe": 0.27, "Ni": -0.34, "Pt": -1.29}, "charges_of_unlike_sites_e": {"Fe1": 0.36, "Fe2": 0.36, "Fe3": 0.1}, "mean_basin_volumes_Å3": {"Fe": 11.2, "Ni": 12.4, "Pt": 18.8}}, "ground_state": {"method": "r²SCAN", "program": "our DFT code", "energy_above_hull_meV_per_atom": 44, "magnetic_order": "ferromagnetic"}, "run_times": {"this_property": ["Our DFT code, r²SCAN single point with Bader charges (8 atoms, 864 k-points, spin-polarised): 41 s on 16 vCPUs (AMD EPYC)."]}}